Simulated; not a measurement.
{"formula": "LiHF", "space_group": "Fmmm", "property": "spin–orbit splittings at the band edges", "method": {"name": "r²SCAN with spin–orbit coupling", "program": "dft", "known_error": "In our tests on 11 semiconductors with no atom heavier than tellurium, r²SCAN's split-off energies were typically 5% under the measured ones (in Carrier and Wei, arXiv:cond-mat/0403409), while its gaps are usually too narrow, and its spin splittings have had only one test against measurement (Sakano et al., arXiv:1205.3005)."}, "notes": ["The bands, and so the gap, were made self-consistent with spin–orbit coupling, with no atom moved.", "The crystal has an inversion, which with time reversal keeps every level twofold, so no band's spins are split.", "Coordinates of k are in the reciprocal axes of the conventional cell.", "The remaining notes are on the crystal's structure and ground state.", "The gap in r²SCAN+rVV10 is typically 20 to 30% too narrow, by our tests."], "values": {"r²SCAN_gap_without_the_coupling_eV": 7.98, "r²SCAN_gap_with_the_coupling_eV": 7.98, "valence_top_at": "near k = (0.38, 0.38, 0.88)", "conduction_bottom_at": "zone-boundary point k = (0.5, 0.5, 0.5)", "valence_spin_splitting_meV": 0, "valence_spin_splitting_coefficient_α_eV_Å": 0, "conduction_spin_splitting_meV": 0, "conduction_spin_splitting_coefficient_α_eV_Å": 0}, "structure": {"cell": {"a": 3.862, "b": 3.882, "c": 13.316}, "sites": [["Li", "8i", 0, 0, 0.1776], ["H", "8g", 0.0965, 0, 0], ["F", "8i", 0, 0, 0.3274]], "relaxed_in": "r²SCAN+rVV10", "starting_structure": "a calculated one from the Alexandria database"}, "ground_state": {"method": "r²SCAN+rVV10", "program": "dft", "energy_above_hull_meV_per_atom": 58, "magnetic_order": "none"}, "notes_on_the_results": {"notes": ["Without the coupling, neither edge is a threefold level that lies clear of the other bands, so no split-off energy is given.", "The remaining notes are on the crystal's structure and ground state.", "The crystal's relaxation began in space group C2/m with 6 atoms in the primitive cell, and ended within 0.03 Å of the higher symmetry of space group Fmmm."]}, "run_times": {"this_property": ["r²SCAN single point, 2 runs (6 atoms): 5 s (180 k-points) and 9 s (800 k-points) on 4 vCPUs (Intel Xeon).", "r²SCAN single point with band energies, 3 runs (6 atoms, 180 k-points): from 5 s (bands at 15 k-points) to 8 s (bands at 339 k-points) on 4 vCPUs (Intel Xeon), summing to 19 s.", "r²SCAN+SOC single point with band energies (6 atoms, 180 k-points, with a search for the band edges over many further k-points): 4 s on 16 vCPUs (Intel Xeon).", "Together these used 3.3 vCPU-minutes."]}}